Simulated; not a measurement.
{"formula": "Ag8SnSe6", "space_group": "Pmn2_1", "property": "relaxed structure and ground state", "method": {"name": "vdW-DF-cx", "program": "VASP 6.6.1", "in_general": "The crystal is relaxed with density functional theory in VASP, a plane-wave PAW code, using vdW-DF-cx, a nonlocal van der Waals functional, with spin. DFT starts from a learned potential's guess (PET-MAD or PET-OMat) where that lies near the starting structure, and from the starting structure too where the guess goes far. A few collinear magnetic orders are tried wherever a moment survives, and the relaxation keeps the starting symmetry unless such an order lowers it. All this is at 0 K, for perfectly ordered crystals, without zero-point energy, spin–orbit coupling or a Hubbard U. VASP gives the energies, forces and stresses, and our own optimiser moves the atoms and the cell, with the stress corrected for the finite cutoff."}, "values": {"volume_Å3_per_atom": 22.24, "density_g_per_cm3": 7.24, "formation_energy_eV_per_atom": -0.09, "band_gap_eV": 0.0, "magnetic_order": "none"}, "structure": {"cell": {"a": 7.973, "b": 7.7, "c": 10.869}, "sites": [["Ag", "2a", 0, 0.1307, 0], ["Ag", "2a", 0, 0.2168, 0.4255], ["Ag", "4b", 0.2084, 0.6754, 0.0944], ["Ag", "4b", 0.2118, 0.6061, 0.8205], ["Ag", "4b", 0.1897, 0.0446, 0.2199], ["Sn", "2a", 0, 0.7481, 0.4726], ["Se", "2a", 0, 0.3332, 0.1947], ["Se", "2a", 0, 0.4902, 0.6186], ["Se", "2a", 0, 0.8018, 0.9409], ["Se", "2a", 0, 1.0087, 0.6139], ["Se", "4b", 0.2374, 0.2496, 0.8418]], "relaxed_in": "vdW-DF-cx", "starting_structure": "a measured one from the Crystallography Open Database", "before_relaxation": {"space_group": "Pmn2_1", "cell": {"a": 7.917, "b": 7.822, "c": 11.045}, "sites": [["Ag", "2a", 0, 0.1106, 0], ["Ag", "2a", 0, 0.2229, 0.4368], ["Ag", "4b", 0.1839, 0.6562, 0.1106], ["Ag", "4b", 0.2044, 0.6023, 0.8099], ["Ag", "4b", 0.2058, 0.0287, 0.2284], ["Sn", "2a", 0, 0.7501, 0.4726], ["Se", "2a", 0, 0.303, 0.1999], ["Se", "2a", 0, 0.497, 0.6628], ["Se", "2a", 0, 0.784, 0.9569], ["Se", "2a", 0, 0.992, 0.6109], ["Se", "4b", 0.2387, 0.2485, 0.8506]]}}, "measured": ["The calculation began from the structure of COD 1509989 (Gulay et al., Journal of Alloys and Compounds, 2002, doi:10.1016/S0925-8388(01)01970-3)."], "notes_on_the_results": {"notes": ["Relaxed Ag₈SnSe₆: space group Pmn2_1, 30 atoms in the primitive cell, 22.24 Å³ per atom, 7.24 g/cm³", "Neighbours: Ag1 has 4 Se (1 at 2.61, 1 at 2.63 and 2 at 2.72 Å) and 2 Ag at 2.91 Å [AgSe₄, with angles of 88, 100, 108 and 141°]. Ag2 has 3 Se (1 at 2.60, 1 at 2.66 and 1 at 2.97 Å) and 6 Ag (2 at 2.91, 2 at 3.01 and 2 at 3.08 Å). Ag3 has 5 Se (3 at 2.55 to 2.78 and 2 at 3.30 to 3.37 Å) and 5 Ag at 3.02 to 3.34 Å. Ag4 has 4 Se at 2.61 to 2.91 Å and 5 Ag at 2.91 to 3.38 Å. Ag5 has 3 Se (1 at 2.69, 1 at 2.70 and 1 at 2.76 Å) and 5 Ag at 2.91 to 3.16 Å. Sn has 4 Se (3 at 2.53 and 1 at 2.54 Å) [SnSe₄ tetrahedron, angles 104 to 112°]. Se1 has 8 Ag (6 at 2.63 to 2.71 and 2 at 3.30 Å). Se2 has 1 Sn at 2.54 Å and 5 Ag (2 at 2.66, 2 at 2.91 and 1 at 2.97 Å). Se3 has 5 Ag (2 at 2.55 and 3 at 2.61 Å). Se4 has 1 Sn at 2.53 Å and 5 Ag (1 at 2.60, 2 at 2.76 and 2 at 3.37 Å). Se5 has 1 Sn at 2.53 Å and 4 Ag at 2.69 to 2.78 Å. The shortest Ag–Sn distance is 3.64 Å.", "DFT ends in this structure both from the starting structure and from a learned potential's guess.", "Formation energy: −0.090 eV per atom, from fcc Ag (space group Fm-3m), white Sn (space group I4_1/amd; vdW-DF-cx puts this form 56 meV per atom lower than grey Sn) and trigonal Se (space group P3_121).", "Magnetism: no moments. No lower state came from starting with parallel spins.", "Band gap (vdW-DF-cx): none, as the valence and conduction bands overlap, by at least 0.06 eV. The density of states at the Fermi level, averaged over about 0.1 eV, is under 0.02 per eV per atom."]}, "run_times": {"this_calculation": ["The learned potential PET-MAD, first guess at the structure, which DFT may not use (30 atoms): 13 s on 4 vCPUs (AMD EPYC).", "VASP, vdW-DF-cx single point, 5 runs (30 atoms): from 4.3 min (8 k-points, spin-polarised, light settings) to 9.3 min (36 k-points, spin-polarised, light settings) on 32 vCPUs, summing to 33 min.", "The learned potential PET-OMat, finite-difference Hessian to precondition DFT's relaxation, 2 runs (30 atoms): 9 to 14 s each on 4 vCPUs.", "VASP, vdW-DF-cx relaxation, 2 runs (30 atoms): 28 min (36 k-points, 5 steps) and 60 min (18 k-points, 14 steps) on 32 vCPUs (AMD EPYC).", "VASP, vdW-DF-cx single point with band energies (30 atoms, 72 k-points, bands at 222 k-points): 4.2 h on 32 vCPUs (Intel Xeon).", "Together these used 198 vCPU-hours."]}}